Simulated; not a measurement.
{"formula": "Ba3Au2Zn", "space_group": "Pnma", "property": "relaxed structure and formation energy", "method": {"name": "r²SCAN", "program": "dft", "known_error": "On alloys and other crystals with few anions or none in our tests, it missed measured formation enthalpies by 0.05 eV per atom and volumes by 1.5% on average. Its competing phases and elements may have used any of our builds. Put on one zero, their energies agreed within 0.13 meV per atom in nine of ten, but about one magnetic run in fifty ended in another state."}, "notes": ["A learned potential took the relaxation's first steps, and DFT finished it. No distortion of lower symmetry was looked for, except any that an order of spins or orbitals brings, so the crystal may be unstable against one.", "The values with spin–orbit coupling rest on a further run, with no atom moved. All the others leave it out.", "The hull is built from a list of measured and predicted phases of these elements, in the same method. Most of those were relaxed by a learned potential and then loosely by DFT, which in a few left the potential's cell as it was.", "In our tests the cohesive energies of 22 transition metals missed by 0.4 eV per atom on average, and a compound carries its elements' errors in proportion.", "The states at the Fermi level are averaged over about 0.1 eV.", "A label such as Ba1 counts that element's sites, in the structure's order.", "The formation energy is relative to bcc Ba, fcc Au and hcp Zn.", "Our list of phases has no other structure of this formula, so none was compared."], "structure": {"cell": {"a": 13.182, "b": 4.56, "c": 13.851}, "sites": [["Ba", "4c", 0.0576, 0.25, 0.1214], ["Ba", "4c", 0.2071, 0.25, 0.8071], ["Ba", "4c", 0.3727, 0.25, 0.0567], ["Au", "4c", 0.3053, 0.25, 0.4801], ["Au", "4c", 0.4726, 0.25, 0.8142], ["Zn", "4c", 0.1158, 0.25, 0.3627]], "relaxed_in": "r²SCAN", "before_relaxation": {"source": "a calculated one from the Alexandria database", "space_group": "Pnma", "cell": {"a": 13.281, "b": 4.68, "c": 13.742}, "sites": [["Ba", "4c", 0.0574, 0.25, 0.1236], ["Ba", "4c", 0.207, 0.25, 0.8063], ["Ba", "4c", 0.3753, 0.25, 0.0595], ["Au", "4c", 0.3044, 0.25, 0.4829], ["Au", "4c", 0.4711, 0.25, 0.8154], ["Zn", "4c", 0.1201, 0.25, 0.3671]]}}, "values": {"formation_energy_eV_per_atom": -0.579, "energy_above_hull_meV_per_atom": 16, "cohesive_energy_eV_per_atom": 2.98, "band_gap_eV": 0.0, "states_at_fermi_level_per_eV_per_atom": 0.67, "unenhanced_sommerfeld_coefficient_mJ_per_K2_per_mol_of_atoms": 1.58, "density_g_per_cm3": 6.95, "volume_Å3_per_atom": 34.69, "magnetic_order": "none", "formation_energy_with_spin_orbit_eV_per_atom": -0.582, "band_gap_with_spin_orbit_eV": 0.0, "states_at_fermi_level_with_spin_orbit_per_eV_per_atom": 0.68, "dimensions_of_bonding": 3, "is_polar": false, "nearest_neighbours_Å": {"Au–Zn": 2.65, "Ba–Au": 3.31, "Ba–Zn": 3.35}, "neighbours": {"Ba1": "1 Zn at 3.43 Å, 5 Au (2 at 3.51, 2 at 3.53 and 1 at 3.61 Å) and 5 Ba (1 at 4.25, 2 at 4.28 and 2 at 4.34 Å)", "Ba2": "4 Au (2 at 3.31, 1 at 3.50 and 1 at 3.52 Å), 2 Zn at 3.35 Å and 5 Ba (1 at 4.09 and 4 at 4.28 Å)", "Ba3": "3 Zn (1 at 3.39 and 2 at 3.53 Å), 5 Au (2 at 3.44, 2 at 3.54 and 1 at 3.61 Å) and 6 Ba at 4.09 to 4.35 Å", "Au1": "1 Zn at 2.98 Å and 7 Ba at 3.31 to 3.61 Å", "Au2": "2 Zn at 2.65 Å (119° apart) and 7 Ba at 3.50 to 3.61 Å", "Zn": "3 Au (2 at 2.65 and 1 at 2.98 Å, the nearest two 119° apart) and 6 Ba at 3.35 to 3.53 Å"}, "lowest_mixture_of_other_formulas": [{"formula": "Ba3Au2", "space_group": "R-3", "share_of_atoms": 0.667, "formation_energy_eV_per_atom": -0.657, "structure_is_from": "the Materials Project"}, {"formula": "BaZn5", "space_group": "Cmcm", "share_of_atoms": 0.2, "formation_energy_eV_per_atom": -0.26, "structure_is_from": "the Materials Project"}, {"formula": "BaAu", "space_group": "Pnma", "share_of_atoms": 0.133, "formation_energy_eV_per_atom": -0.789, "structure_is_from": "the Materials Project"}], "energy_above_that_mixture_meV_per_atom": 16}, "notes_on_the_results": {"notes": ["No lower state came from starting with parallel or opposed spins."]}, "run_times": {"relaxation_and_ground_state": ["The learned potential PET-MAD, first guess at the structure, which DFT may not use (24 atoms): 12 s on 4 vCPUs (Intel Xeon).", "r²SCAN single point, 2 runs (24 atoms): 47 s (40 k-points, light settings) and 2.5 min (12 k-points, spin-polarised) on 4 vCPUs (Intel Xeon).", "r²SCAN single point, 13 runs: from 12 s (24 atoms, 48 k-points, light settings) to 83 s (24 atoms, 40 k-points, spin-polarised, light settings) on 16 vCPUs, summing to 8.6 min.", "r²SCAN relaxation (24 atoms, 48 k-points, 6 steps): 33 s on 16 vCPUs (AMD EPYC).", "r²SCAN single point with band energies (24 atoms, 81 k-points, bands at 87 k-points): 56 s on 16 vCPUs (AMD EPYC).", "r²SCAN single point with density of states (24 atoms, 32 k-points, 256-point k-mesh for the density of states): 22 s on 16 vCPUs (AMD EPYC).", "r²SCAN+SOC single point with density of states (24 atoms, 32 k-points, 256-point k-mesh for the density of states): 1.7 min on 16 vCPUs (AMD EPYC).", "Together these used 3.5 vCPU-hours."]}}